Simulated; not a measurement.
{"formula": "Sc6SnAs3P2", "space_group": "C2/m", "property": "Mössbauer parameters", "of": {"nucleus": "119Sn"}, "method": {"name": "r²SCAN", "program": "dft", "known_error": "In our tests its isomer shifts missed 27 measured ones by 0.12 mm/s on average, and its splittings were typically a quarter off, and too large for tin(II)."}, "notes": ["The parameters are for atoms at rest. Velocities are for the γ ray of 23.87 keV. The splitting has the sign of eQVzz, for the excited level's tabulated quadrupole moment Q of −132 mb (Stone, IAEA, INDC(NDS)-0833, 2021).", "The isomer shift is against CaSnO₃ or SnO₂, from the density at the nucleus by a straight line that is fitted to the measured shifts of 27 sites. How well it ranks similar crystals hasn't been tested.", "Spin–orbit coupling is left out, which can move the gradients at and beside Sn. In our tests it moved some heavy elements' by next to nothing, and Bi's in Bi₂Se₃ by over half.", "Where the asymmetry is near 1, the signs and Vzz's axis say little."], "structure": {"cell": {"a": 16.845, "b": 3.84, "c": 7.858, "beta": 102.16}, "sites": [["Sc", "4i", 0.1699, 0, 0.5812], ["Sc", "4i", 0.1754, 0, 0.0985], ["Sc", "4i", 0.4946, 0, 0.728], ["Sn", "2a", 0, 0, 0], ["As", "2c", 0, 0, 0.5], ["As", "4i", 0.337, 0, 0.1657], ["P", "4i", 0.3311, 0, 0.6617]], "relaxed_in": "r²SCAN", "starting_structure": "a calculated one from the Alexandria database"}, "values": {"sites": {"Sn": {"isomer_shift_mm_per_s": 2.14, "quadrupole_splitting_mm_per_s": 1.34, "Vzz_1e21_V_per_m2": -14.3, "asymmetry": 0.91, "Vzz_axis": "at 51° to its shortest bond (to Sc)"}}}, "ground_state": {"method": "r²SCAN", "program": "dft", "energy_above_hull_meV_per_atom": 77, "magnetic_order": "none"}, "notes_on_the_results": {"notes": ["At Sn, a coarser mesh of k-points changes the quadrupole splitting by 0.07 mm/s.", "By Löwdin's projections, Sn's valence shell holds 1.49 s and 3.20 p electrons, of which the p orbital along the axis of Vzz holds 1.17 electrons, and the two across it 1.02 each on average. These counts move charge from anions to cations, so they compare only between sites with like neighbours, and to about 0.03 electron. In our tests an imbalance of under 0.2 electron followed the gradient poorly. In a few test crystals an s electron was worth about +3.6 mm/s of shift, and a p electron −0.4."]}, "run_times": {"this_property": ["r²SCAN single point with electric field gradients, 2 runs (12 atoms): 14 s (392 k-points) and 17 s (864 k-points) on 16 vCPUs (AMD EPYC).", "r²SCAN single point (12 atoms, 392 k-points): 13 s on 16 vCPUs (AMD EPYC).", "Together these used 12 vCPU-minutes."]}}